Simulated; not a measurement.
{"formula": "Ba4ZnIn3", "space_group": "P4/mmm", "property": "plasma frequency and Fermi velocity", "method": {"name": "r²SCAN", "program": "The DFT code and BoltzTraP2 26.3.1", "known_error": "In our tests on 28 metals, its plasma frequencies missed the measured ones by 13% in the median and were mostly too high, most of all in the magnets Fe and FeSn, at 1.7 and 2.6 times the measured."}, "notes": ["BoltzTraP2 interpolated the bands from 84 irreducible k-points. The sums over the Fermi surface are at 300 K, without spin–orbit coupling. The plasma frequency is Drude's, unscreened. All electrons are taken to have one mean free path λ, which isn't calculated. Correlations that make electrons heavier are left out."], "structure": {"cell": {"a": 4.211, "c": 16.981}, "sites": [["Ba", "2g", 0, 0, 0.1189], ["Ba", "2g", 0, 0, 0.3729], ["Zn", "1c", 0.5, 0.5, 0], ["In", "1d", 0.5, 0.5, 0.5], ["In", "2h", 0.5, 0.5, 0.2465]], "relaxed_in": "r²SCAN", "starting_structure": "a calculated one from the Alexandria database"}, "values": {"plasma_frequency_eV": 3.97, "rms_fermi_velocity_1e5_m_per_s": 5.55, "resistivity_times_mean_free_path_1e-16_ohm_m2": 19.5, "lowest_plasma_frequency_eV": 3.51, "highest_plasma_frequency_eV": 4.18, "resistivity_times_mean_free_path_along_best_axis_1e-16_ohm_m2": 16.8, "resistivity_times_mean_free_path_along_worst_axis_1e-16_ohm_m2": 28.7}, "ground_state": {"method": "r²SCAN", "program": "dft", "energy_above_hull_meV_per_atom": 63, "magnetic_order": "none"}, "notes_on_the_results": {"notes": ["The plasma frequency is 4.18 eV in the ab plane and 3.51 along c, with a root mean square of 3.97. On their own k-mesh, these sums have 0.74 states per eV and atom at the Fermi level.", "The resistivity times λ is 16.8 × 10⁻¹⁶ Ω m² in the ab plane and 28.7 along c, with a harmonic mean of 19.5."]}, "run_times": {"this_property": ["r²SCAN single point with band energies (8 atoms, 196 k-points, bands at 40 k-points): 19 s on 4 vCPUs (AMD EPYC).", "r²SCAN single point with band energies, 2 runs (8 atoms, 196 k-points): 9 s (bands at 84 k-points) and 15 s (bands at 320 k-points) on 16 vCPUs (AMD EPYC).", "BoltzTraP2, band interpolation and Boltzmann transport, 2 runs (8 atoms, 9 bands): 6 s (40 irreducible k-points) and 6 s (84 irreducible k-points) on 4 vCPUs (AMD EPYC).", "Together these used 8.5 vCPU-minutes."]}}